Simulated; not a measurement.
{"formula": "Bi2SnS4", "space_group": "C2/m", "property": "electric field gradients and quadrupole couplings", "method": {"name": "r²SCAN+rVV10", "program": "dft", "known_error": "In our tests on 74 crystals, 83 quadrupole couplings of various elements lay typically 10% from the measured ones, and within 25% four times in five, though small ones can be far off."}, "notes": ["The gradients are for atoms at rest. Vzz is the tensor's principal value of largest size. A coupling is the size of eQVzz/h, for the isotope's tabulated quadrupole moment Q (Stone, IAEA, INDC(NDS)-0833, 2021, and for Bi arXiv:2503.19488). A site's number counts its element's sites in the structure's order. The gradients are calculated with harder PAW data than usual, which can change the gradients at elements other than Bi by about a tenth.", "Spin–orbit coupling is left out, which can move the gradients at and beside Bi and Sn. In our tests it moved some heavy elements' by next to nothing, and Bi's in Bi₂Se₃ by over half.", "The remaining notes are on the crystal's structure and ground state.", "The ground state's two gaps alone don't show whether spin–orbit coupling has inverted the bands.", "Without spin–orbit coupling, the gap in r²SCAN+rVV10 of a compound of Pb, Bi or Po can be far wider than the real one, as it is in PbTe and Bi₂Te₃.", "With spin–orbit coupling a gap in r²SCAN+rVV10 is usually too narrow, unless the bands are inverted, so it needn't be nearer the real one than the gap without."], "caution": "Some of these results are doubtful; see the notes after them.", "structure": {"cell": {"a": 13.392, "b": 3.996, "c": 14.952, "beta": 116.84}, "sites": [["Bi", "4i", 0.2103, 0, 0.3654], ["Bi", "4i", 0.3456, 0, 0.145], ["Sn", "2a", 0, 0, 0], ["Sn", "2c", 0, 0, 0.5], ["S", "4i", -0.0005, 0, 0.8117], ["S", "4i", 0.1905, 0, 0.6931], ["S", "4i", 0.3308, 0, 0.9591], ["S", "4i", 0.389, 0, 0.5583]], "relaxed_in": "r²SCAN+rVV10", "starting_structure": "a calculated one from the Open Quantum Materials Database"}, "values": {"sites": {"Bi1": {"Vzz_1e21_V_per_m2": 10.1, "asymmetry": 0.18, "Vzz_axis": "towards a neighbouring S", "isotope": "209Bi", "quadrupole_coupling_size_MHz": 103, "highest_NQR_line_MHz": 17.1}, "Bi2": {"Vzz_1e21_V_per_m2": -15.4, "asymmetry": 0.15, "Vzz_axis": "at 28° to its shortest bond (to S)", "isotope": "209Bi", "quadrupole_coupling_size_MHz": 157, "highest_NQR_line_MHz": 26.1}, "Sn1": {"Vzz_1e21_V_per_m2": -5.75, "asymmetry": 0.12}, "Sn2": {"Vzz_1e21_V_per_m2": -3.5, "asymmetry": 0.13}, "S1": {"Vzz_1e21_V_per_m2": -5.93, "asymmetry": 0.25, "isotope": "33S", "quadrupole_coupling_size_MHz": 9.95, "highest_NQR_line_MHz": 5.03}, "S2": {"Vzz_1e21_V_per_m2": -4.83, "asymmetry": 0.26, "isotope": "33S", "quadrupole_coupling_size_MHz": 8.11, "highest_NQR_line_MHz": 4.1}, "S3": {"Vzz_1e21_V_per_m2": 2.88, "asymmetry": 0.19, "isotope": "33S", "quadrupole_coupling_size_MHz": 4.83, "highest_NQR_line_MHz": 2.43}, "S4": {"Vzz_1e21_V_per_m2": -2.22, "asymmetry": 0.84, "isotope": "33S", "quadrupole_coupling_size_MHz": 3.73, "highest_NQR_line_MHz": 2.07}}}, "ground_state": {"method": "r²SCAN+rVV10", "program": "dft", "energy_above_hull_meV_per_atom": 45, "magnetic_order": "none"}, "notes_on_the_results": {"notes": ["By Löwdin's projections, Bi1's p orbital along the axis of Vzz holds 0.71 electrons, and the two across it 0.73 each on average; Bi2's p orbital along the axis of Vzz holds 0.76 electrons, and the two across it 0.71 each on average. These counts move charge from anions to cations, so they compare only between sites with like neighbours, and to about 0.03 electron. In our tests an imbalance of under 0.2 electron followed the gradient poorly.", "Where the asymmetry is near 1, Vzz's sign and axis say little.", "The remaining notes are on the crystal's structure and ground state.", "Another structure of this formula, one built by analogy with a form of PbBi₂S₄, in space group Pnma, lies 23 meV per atom below the crystal."]}, "run_times": {"this_property": ["r²SCAN+rVV10 single point with electric field gradients (14 atoms, 135 k-points, 800 eV cutoff): 25 s on 16 vCPUs (AMD EPYC).", "r²SCAN+rVV10 single point (14 atoms, 135 k-points): 15 s on 16 vCPUs (AMD EPYC).", "Together these used 11 vCPU-minutes."]}}